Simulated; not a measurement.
{"formula": "LaCoAl", "space_group": "P2_1/c", "property": "Bader charges", "method": {"name": "r²SCAN, with Bader's analysis of the density", "program": "our DFT code", "known_error": "In our tests on over 100 crystals, our DFT code's and VASP's mean charges of an element differed by 0.01 e in the median, and by about 0.3 e at most, in perchlorates, where our DFT code's match a calculation with all the electrons."}, "notes": ["A Bader charge is not an oxidation state: in a salt it's usually smaller, and in an alloy it also counts how the atoms share the space.", "Our own script averages the atoms' charges, and gives any maximum of the density on a bond between two like atoms of a non-metal or metalloid to those atoms.", "Electrons between the atoms, as in an electride, count as an atom's unless the density has a maximum there.", "The remaining notes are on the crystal's structure and ground state.", "r²SCAN puts the magnetic metals Cr, Fe and Co too low in energy beside many of their compounds, so one that has been made can seem unstable, most of all where that element is among its competing phases."], "caution": "The crystal's structure or ground state is in some doubt; see the notes after the results.", "values": {"mean_charges_e": {"La": 1.15, "Co": -2.13, "Al": 0.98}, "mean_basin_volumes_Å3": {"La": 23.5, "Co": 24.6, "Al": 15.1}}, "structure": {"cell": {"a": 6.116, "b": 6.1, "c": 8.735, "beta": 129.16}, "sites": [["La", "4e", 0.1727, 0.1392, 0.3937], ["Co", "4e", 0.3411, 0.6384, 0.3452], ["Al", "4e", 0.3531, 0.6371, 0.6283]], "relaxed_in": "r²SCAN", "starting_structure": "a calculated one from the Alexandria database"}, "ground_state": {"method": "r²SCAN", "program": "our DFT code", "energy_above_hull_meV_per_atom": 64, "magnetic_order": "none"}, "notes_on_the_results": {"notes": ["The remaining notes are on the crystal's structure and ground state.", "Another structure of this formula, one built by analogy with a form of CeCoAl, in space group C2/m, lies 11 meV per atom below the crystal."]}, "run_times": {"this_property": ["Our DFT code, r²SCAN single point with Bader charges (12 atoms, 336 k-points): 25 s on 16 vCPUs (AMD EPYC)."]}}